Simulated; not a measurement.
{"formula": "Ca5Ir3O12", "space_group": "P-62m", "property": "magnetic moments under pressure", "method": {"name": "r²SCAN, from cells of slightly less and more volume with the shape and atoms relaxed, at 0 K", "program": "dft", "known_error": "In our tests of r²SCAN on three strongly magnetic metals, the net moment's fall with pressure was within 12% of the measured one in two of them, but three times too small in YFe₂, and in 29 crystals whose d ln m/d ln V was 1 or more, another meta-GGA found no magnetic order in half, and typically differed by a factor of two in the rest."}, "notes": ["The values leave out spin–orbit coupling.", "The remaining notes are on the crystal's structure and ground state.", "Without a U, r²SCAN can turn an insulating oxide or halide with moments into a metal.", "The magnetic orders were compared without spin–orbit coupling, which is strong on Ir, and can change which is lowest.", "r²SCAN can give a metal moments that are too large, or that the real one lacks, and can choose the wrong order."], "caution": "Some of these results are doubtful; see the notes after them.", "values": {"log_moment_slope_with_log_volume": 0.09, "hydrostatic_bulk_modulus_GPa": 133}, "structure": {"cell": {"a": 9.393, "c": 3.205}, "sites": [["Ca", "2c", "1/3", "2/3", 0], ["Ca", "3f", 0.285, 0, 0], ["Ir", "3g", 0.6683, 0, 0.5], ["O", "3f", 0.538, 0, 0], ["O", "3f", 0.8017, 0, 0], ["O", "6k", 0.2058, 0.4452, 0.5]], "relaxed_in": "r²SCAN", "starting_structure": "a calculated one from the Open Quantum Materials Database"}, "ground_state": {"method": "r²SCAN", "program": "dft", "energy_above_hull_meV_per_atom": 0, "magnetic_order": "ferrimagnetic", "kind_of_order_is_decided_in_this_method": false}, "notes_on_the_results": {"notes": ["With 2% less and more volume (steps of 0.02 in ln V), and the shape and atoms relaxed, in the same magnetic order, the pressure changes by +2.78 and −2.54 GPa, which is a bulk modulus of 133 GPa. Each 1% of volume changes a by 0.38% and c by 0.23%.", "The integral of the spin density's size, which is 0.26 μB per atom, changes by −0.18% when squeezed and by +0.17% when stretched, so d ln m/d ln V is 0.09. The net moment doesn't change.", "Its elastic constants didn't settle whether the structure is mechanically stable, and these results are for it with its symmetry kept.", "The remaining notes are on the crystal's structure and ground state.", "The magnetic order is undecided, since the lowest states are too close to rank with confidence.", "Spin–orbit coupling takes the ground state's density of states at the Fermi level from 0.15 to 0.20 per eV per atom."]}, "run_times": {"this_property": ["r²SCAN relaxation in a fixed cell, 6 runs (20 atoms, 405 k-points, spin-polarised): from 2.5 min (3 steps) to 10 min (7 steps) on 16 vCPUs, summing to 36 min."]}}